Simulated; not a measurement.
{"formula": "RbLuS2", "space_group": "R-3m", "property": "infrared spectrum", "method": {"name": "r²SCAN+rVV10, from the harmonic vibrations at Γ and the Born charges, with the response to a field in r²SCAN", "program": "dft", "known_error": "In our tests of r²SCAN on 200 measured infrared and Raman lines of 41 crystals, half of the frequencies were within 1.6% and nine in ten within 7%, soft ones worst, but no intensity was compared with a measurement."}, "notes": ["By symmetry, the optical modes are A1g + Eg, seen in Raman spectra alone; and 2A2u + 2Eu, seen in infrared spectra alone.", "Only a few kinds of bond are examined in naming a mode's motion, so it may also stretch others.", "The lines are at their harmonic, transverse frequencies. Stability away from Γ wasn't calculated. Intensities are areas, averaged over directions and for a mole of the formula as it's written. A relative one has the largest as 100, and is null where symmetry forbids the line. Brackets give the direction of the field that is absorbed. Only the main shares of the kinetic energy are given.", "The remaining notes are on the crystal's structure and ground state.", "The gap in r²SCAN+rVV10 is typically 20 to 30% too narrow, by our tests."], "values": {"infrared_active_lines": 4, "strongest_line_cm-1": 183, "its_intensity_km_per_mol": 1025, "total_intensity_km_per_mol": 1293, "highest_polar_longitudinal_frequency_cm-1": 301, "lines": [{"frequency_cm-1": 75, "symmetry": "Eu (⊥ c)", "relative_intensity": 0, "raman_active": false, "kinetic_energy": "Rb 71%, Lu 28%"}, {"frequency_cm-1": 128, "symmetry": "A2u (∥ c)", "relative_intensity": 5, "raman_active": false, "kinetic_energy": "Rb 74%, Lu 20%"}, {"frequency_cm-1": 183, "symmetry": "Eu (⊥ c)", "relative_intensity": 100, "raman_active": false, "kinetic_energy": "S 79%, Lu 18%", "motion": "stretches Lu–S"}, {"frequency_cm-1": 222, "symmetry": "Eg", "relative_intensity": null, "raman_active": true, "kinetic_energy": "S 100%", "motion": "stretches Lu–S"}, {"frequency_cm-1": 247, "symmetry": "A2u (∥ c)", "relative_intensity": 21, "raman_active": false, "kinetic_energy": "S 74%, Lu 26%", "motion": "stretches Lu–S"}, {"frequency_cm-1": 290, "symmetry": "A1g", "relative_intensity": null, "raman_active": true, "kinetic_energy": "S 100%"}]}, "structure": {"cell": {"a": 3.951, "c": 22.792}, "sites": [["Rb", "3a", 0, 0, 0], ["Lu", "3b", 0, 0, 0.5], ["S", "6c", 0, 0, 0.2302]], "relaxed_in": "r²SCAN+rVV10", "starting_structure": "a measured one from the Crystallography Open Database"}, "ground_state": {"method": "r²SCAN+rVV10", "program": "dft", "energy_above_hull_meV_per_atom": 0, "magnetic_order": "none"}, "notes_on_the_results": {"notes": ["The Born charges, as means over directions and each element's atoms, are 1.30 for Rb, 3.37 for Lu and −2.34 for S. A line's dipole needn't follow from the mean Born charges, since their principal values run from 1.03 to 1.86 for Rb and from 1.85 to 4.14 for Lu."]}, "run_times": {"this_property": ["r²SCAN+rVV10 finite-difference Γ-point phonons with their ground state (4 atoms, 100 k-points): 23 s on 4 vCPUs (AMD EPYC).", "r²SCAN DFPT permittivity and Born charges with their ground state (4 atoms, 100 k-points, further k-points of its own for the field's response): 22 s on 4 vCPUs (AMD EPYC).", "Together these used 3.0 vCPU-minutes."]}}